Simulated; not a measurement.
{"formula": "YMg3Pt12", "space_group": "P4/mmm", "property": "optical response and colour of a metal", "method": {"name": "r²SCAN", "program": "dft", "known_error": "In our tests on 21 metals, its reflectance near 633 nm missed the measured one by 4 percentage points in the median, but by 19 to 28 in copper, TiN and AuAl₂, and in an earlier test by 38 in VN."}, "notes": ["The spectrum is that of independent particles, without local fields or spin–orbit coupling. The free electrons' damping isn't calculated, but taken as 0.1 eV. The transitions between bands are smeared by 0.1 eV, and their lifetimes, which would smooth peaks and dips, are left out.", "A reflectance is a flat surface's at normal incidence, and the colour is that of its mirror reflection in daylight. They and ε are means over polarisations. The film is free-standing and has that mean ε, and the sunlight is AM1.5G. The sphere is far smaller than the wavelength, and a value for a range is a mean over photon energy. The dip is the lowest clear local minimum from 390 to 750 nm, and its place is only rough.", "The lowest plasmon is taken as the first energy at which ε₁ rises through zero with an ε₂ under 2, or under 5 if that zero is sharp."], "structure": {"cell": {"a": 3.977, "c": 15.859}, "sites": [["Y", "1a", 0, 0, 0], ["Mg", "1b", 0, 0, 0.5], ["Mg", "2g", 0, 0, 0.2565], ["Pt", "1c", 0.5, 0.5, 0], ["Pt", "1d", 0.5, 0.5, 0.5], ["Pt", "2h", 0.5, 0.5, 0.2554], ["Pt", "4i", 0, 0.5, 0.1341], ["Pt", "4i", 0, 0.5, 0.3778]], "relaxed_in": "r²SCAN", "starting_structure": "a guess, made by putting other elements into another crystal's structure, and relaxing or resizing it with learned potentials"}, "values": {"unscreened_plasma_energy_of_free_electrons_eV": 4.89, "least_unscreened_plasma_energy_over_polarisations_eV": 4.18, "polarisation_of_plasmon_and_onset": "across c", "lowest_plasmon_eV": null, "interband_onset_eV": null, "reflectance_percent": {"450 nm": 65, "550 nm": 64, "633 nm": 56, "650 nm": 55}, "permittivity_at_633_nm": {"ε1": 1.9, "ε2": 24}, "dip_in_reflectance": {"wavelength_nm": 650, "reflectance_percent": 55}, "interband_ε2": {"0.5 eV": 68, "0.75 eV": 38, "1 eV": 34, "1.25 eV": 28, "1.5 eV": 26, "2 eV": 25, "3 eV": 13, "5 eV": 6.3}, "colour_CIELAB": {"L*": 83, "a*": -5, "b*": -3, "C*": 6}, "sunlight_absorbed_by_an_opaque_piece_percent": 34, "daylight_through_a_10_nm_film_percent": 14, "width_of_hyperbolic_range_eV": 0.0, "absorption_of_a_small_sphere_in_water_um2_per_um3": {"400 to 700 nm": 12, "700 to 1350 nm": 4.9}, "mean_interband_ε2_from_800_to_2500_nm": 35}, "ground_state": {"method": "r²SCAN", "program": "dft", "energy_above_hull_meV_per_atom": 10, "magnetic_order": "none"}, "notes_on_the_results": {"notes": ["The free electrons' plasma energy is 4.89 eV (5.2 across c and 4.2 along c). The plasmon is given for light polarised across c, where the crystal conducts best. That polarisation's ε₁ first rises through zero at 1.87 eV, but with an ε₂ of 23 that is too damped to count as a plasmon. That polarisation has no plasmon up to 24 eV.", "Up to 8 eV, the mean ε₂ of the transitions between bands has a local peak of 32 at 2.2 eV. For light polarised across c, the ε₂ of the transitions between bands is already over 1 at 0.3 eV, the lowest energy that is looked at, so no onset is given.", "The absorption of a small sphere of it in water has no strong, clear peak between 0.5 and 5 eV, but rises to 77 μm² per μm³ by 5 eV. The sphere's plasmon needs ε₁ near −3.5 and a small ε₂.", "From 1.79 eV to 1.86 eV, ε₁ is negative for one polarisation and positive for another. But to count as hyperbolic it has to be larger in size than ε₂ in both, and no such range is 0.05 eV wide. Within that stretch it comes nearest at 1.83 eV, where ε is −0.96 + 22i across c and 0.98 + 24i along c."]}, "run_times": {"this_property": ["r²SCAN single point with independent-particle optics (16 atoms, 256 k-points, 128-point k-mesh for the optics, 273 bands, k·p interpolation between the k-points): 3.3 min on 4 vCPUs (Intel Xeon)."]}}